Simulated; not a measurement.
{"formula": "TaAs", "space_group": "I4_1md", "property": "phonon spectrum", "method": {"name": "harmonic phonons by finite displacements in r²SCAN", "program": "Our DFT code for the forces and phonopy 4.13 for the interpolation, with our own scripts for the force constants and sums", "known_error": "In our tests on crystals that r²SCAN makes metals without moments, the entropy at 298 K was typically 2% from the measured one and at worst 13% too low (13 crystals), the highest optical frequency at Γ, without any longitudinal shift, typically 4% and at worst 14% (14), and the zone's boundary wasn't tested."}, "notes": ["The force constants are from frozen waves at 4 distinct wavevectors, on a superlattice that is at least 6 Å across.", "The electrons are smeared by 0.15 eV, which weakens any anomaly that comes from the Fermi surface.", "On a superlattice under 10 Å across the displacements may be off by 5% or more, since it has few of the long waves on which they rest.", "The sums over the modes are given whether or not the crystal survives to each temperature, and leave out anharmonicity, thermal expansion and the electrons' part.", "The k-points can move a metal's low modes far: in our tests a denser mesh raised one by half in one metal, and made a large imaginary one real in another.", "An instability that the Fermi surface causes between the calculated wavevectors could be missed, as could a weak one to a uniform strain.", "The Debye temperature is that of a Debye spectrum with the same mean frequency, and can lie far from the usual one, which rests on the sound waves.", "The dispersion's lines are in the reciprocal axes of the conventional cell, and run from Γ up to the wave that doubles the primitive cell. A point with * is interpolated, which is least sure for the lowest branches, and can make a real mode imaginary. On a superlattice under 10 Å across, a low mode with * can be off by half or more, as one was in our test of HfVGe.", "Wavevectors q are in the reciprocal axes of the conventional cell.", "The values leave out spin–orbit coupling."], "caution": "Some of these results are doubtful; see the notes after them.", "structure": {"cell": {"a": 3.442, "c": 11.713}, "sites": [["Ta", "4a", 0, 0, 0], ["As", "4a", 0, 0, 0.4174]], "relaxed_in": "r²SCAN", "starting_structure": "a calculated one from the Materials Project"}, "values": {"has_imaginary_modes": false, "highest_frequency_cm-1": 281, "optical_frequencies_at_gamma_cm-1": [125, 125, 169, 228, 228, 250, 250, 250, 259], "frequencies_at_zone_boundary_cm-1": {"q = (0, 0, 1)": [62, 62, 108, 108, 120, 120, 232, 232, 252, 252, 253, 253], "q = (1/2, 0, 1/2)": [103, 126, 128, 150, 160, 162, 195, 226, 240, 246, 256, 277], "q = (1/2, 1/2, 0)": [106, 106, 120, 120, 155, 155, 230, 230, 252, 252, 276, 276]}, "dispersion_cm-1": {"(ζ, 0, 0)": {"ζ = 0": [0, 0, 0, 125, 125, 169, 228, 228, 250, 250, 250, 259], "ζ = 1/4*": [72, 90, 110, 126, 145, 154, 218, 223, 242, 247, 260, 267], "ζ = 1/2*": [105, 118, 134, 151, 159, 161, 195, 226, 240, 246, 256, 277], "ζ = 3/4*": [87, 94, 110, 132, 137, 154, 219, 230, 241, 251, 255, 264], "ζ = 1": [62, 62, 108, 108, 120, 120, 232, 232, 252, 252, 253, 253]}, "(ζ, ζ, 0)": {"ζ = 0": [0, 0, 0, 125, 125, 169, 228, 228, 250, 250, 250, 259], "ζ = 1/8*": [50, 54, 89, 129, 134, 162, 223, 224, 243, 254, 255, 264], "ζ = 1/4*": [91, 92, 136, 140, 144, 153, 215, 228, 235, 252, 261, 275], "ζ = 3/8*": [107, 108, 117, 141, 145, 158, 217, 240, 244, 247, 267, 281], "ζ = 1/2": [106, 106, 120, 120, 155, 155, 230, 230, 252, 252, 276, 276]}, "(0, 0, ζ)": {"ζ = 0": [0, 0, 0, 125, 125, 169, 228, 228, 250, 250, 250, 259], "ζ = 1/4*": [21, 21, 33, 123, 123, 166, 229, 229, 250, 250, 250, 259], "ζ = 1/2*": [40, 40, 65, 118, 118, 156, 230, 230, 251, 251, 251, 257], "ζ = 3/4*": [56, 56, 94, 112, 112, 141, 232, 232, 251, 252, 252, 255], "ζ = 1": [62, 62, 108, 108, 120, 120, 232, 232, 252, 252, 253, 253]}}, "density_of_states": {"bin_width_cm-1": 20, "percent_of_modes": [0, 0, 1, 2, 4, 13, 13, 15, 2, 0, 4, 15, 19, 11, 0]}, "mean_frequency_cm-1": 185, "mean_frequency_by_element_cm-1": {"Ta": 146, "As": 224}, "debye_temperature_of_the_mean_frequency_K": 355, "widest_gap_cm-1": 26, "branch_groups": [{"branches": 6, "range_cm-1": [0, 169], "kinetic_energy_percent": {"Ta": 84, "As": 16}}, {"branches": 6, "range_cm-1": [195, 281], "kinetic_energy_percent": {"As": 84, "Ta": 16}}], "zero_point_energy_meV_per_atom": 34.4, "vibrational_free_energy_meV_per_atom": {"50 K": 34, "100 K": 31, "200 K": 15, "298 K": -12, "600 K": -136, "1000 K": -360}, "vibrational_entropy_J_per_K_mol_atoms": {"50 K": 2.1, "100 K": 8.9, "200 K": 21.6, "298 K": 30.5, "600 K": 47.3, "1000 K": 59.9}, "isochoric_heat_capacity_J_per_K_mol_atoms": {"50 K": 5.4, "100 K": 14.4, "200 K": 21.3, "298 K": 23.2, "600 K": 24.5, "1000 K": 24.8}, "isochoric_specific_heat_at_298_K_J_per_g_K": 0.181, "mean_on_site_force_constant_N_per_m": {"Ta": 254, "As": 233}, "rms_displacement_along_one_axis_at_298_K_Å": {"Ta": 0.053, "As": 0.056}, "rms_displacement_along_one_axis_at_0_K_Å": {"Ta": 0.027, "As": 0.034}, "rms_displacement_by_axis_at_298_K_Å": {"Ta": {"c": 0.054, "perpendicular to c": 0.053}, "As": {"c": 0.058, "perpendicular to c": 0.056}}}, "measured": ["The measured highest Raman-active phonon that isn't an LO mode is 261 cm⁻¹, at room temperature, by polarised Raman scattering, on a single crystal (Liu et al., arXiv:1506.04509, 2015).", "A measured frequency includes anharmonicity, which a harmonic one leaves out, and a mode that the measurement doesn't see can lie higher.", "Measured: highest zone-centre phonon 260.9 cm⁻¹ (non-centrosymmetric body-centred tetragonal, single crystal, 300 K, polarized Raman scattering)."], "ground_state": {"method": "r²SCAN", "program": "our DFT code", "energy_above_hull_meV_per_atom": 0, "magnetic_order": "none"}, "notes_on_the_results": {"notes": ["The zone's boundary is listed only where a wave doubles the cell. The softest mode there has 74% of its kinetic energy on Ta and 26% on As, and moves the atoms mostly perpendicular to c.", "It's calculated as a metal, without LO–TO splitting, so if the real crystal has a gap, the top of each band of modes may be too low.", "The remaining notes are on the crystal's structure and ground state.", "Only estimates put some other structures of this formula higher, so one may still be lower. They rest partly on a stored DFT result in VASP's r²SCAN, shifted by a fit to the scale of our DFT code's r²SCAN, and partly on a structure that a learned potential relaxed, and DFT didn't.", "The ground state's bands, in r²SCAN, touch or overlap only slightly, and that functional can close a real gap."]}, "run_times": {"this_property": ["Our DFT code, r²SCAN single point (4 atoms, 1,944 k-points): 11 s on 4 vCPUs (AMD EPYC).", "Our DFT code, r²SCAN single point, 17 runs: from 12 s (4 atoms, 1,944 k-points) to 51 s (8 atoms, 972 k-points) on 16 vCPUs, summing to 8.6 min.", "phonopy, phonon spectrum and thermal properties from given force constants (4 atoms): 2 s on 4 vCPUs (AMD EPYC).", "phonopy, phonon density of states from given force constants (4 atoms): 2 s on 4 vCPUs (AMD EPYC).", "phonopy, phonon dispersion from given force constants (4 atoms): 1 s on 4 vCPUs (AMD EPYC).", "Together these used 2.3 vCPU-hours."]}}